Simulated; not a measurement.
{"formula": "Ca4Bi2O", "space_group": "P2_1/m", "property": "effective masses", "method": {"name": "r²SCAN+rVV10 without spin–orbit coupling or phonons, as the bare bands' conductivity masses, averaged over each edge's carriers at 300 K", "program": "The DFT code and BoltzTraP2 26.3.1", "known_error": "In our tests on two lead chalcogenides, of whose gaps spin–orbit coupling takes much, masses without it were about four times the measured ones or more."}, "notes": ["A carrier's mass is the harmonic mean over directions.", "The distance to the next band is the least at one k-point, among the states within 0.1 eV of the edge.", "The remaining notes are on the crystal's structure and ground state.", "The ground state's two gaps alone don't show whether spin–orbit coupling has inverted the bands.", "Without spin–orbit coupling, the gap in r²SCAN+rVV10 of a compound of Pb, Bi or Po can be far wider than the real one, as it is in PbTe and Bi₂Te₃.", "With spin–orbit coupling a gap in r²SCAN+rVV10 is usually too narrow, unless the bands are inverted, so it needn't be nearer the real one than the gap without."], "caution": "Some of these results are doubtful; see the notes after them.", "structure": {"cell": {"a": 6.588, "b": 6.947, "c": 9.338, "beta": 110.27}, "sites": [["Ca", "2e", 0.1778, 0.25, 0.0405], ["Ca", "2e", 0.7329, 0.25, 0.6579], ["Ca", "4f", 0.2408, 0.0109, 0.73], ["Bi", "2e", 0.2287, 0.25, 0.4146], ["Bi", "2e", 0.6628, 0.25, 0.9703], ["O", "2e", 0.0762, 0.25, 0.7874]], "relaxed_in": "r²SCAN+rVV10", "starting_structure": "a calculated one from the Alexandria database"}, "values": {"electron_mass_mₑ": 0.14, "electron_masses_by_direction_mₑ": {"at 15° from a": 0.11, "along b": 0.12, "at 15° from the normal to the ab plane": 0.25}, "electron_density_of_states_mass_mₑ": 0.13, "effective_density_of_conduction_states_at_300_K_per_cm3": 1.2e+18, "conduction_bottom_at": "Γ", "distance_to_the_next_conduction_band_eV": 0.17, "hole_mass_mₑ": 0.39, "hole_masses_by_direction_mₑ": {"at 20° from [101]": 0.16, "along [10−1]": 1.0, "along b": 1.5}, "hole_density_of_states_mass_mₑ": 0.59, "effective_density_of_valence_states_at_300_K_per_cm3": 1.1e+19, "valence_top_at": "Γ", "distance_to_the_next_valence_band_eV": 0.07}, "ground_state": {"method": "r²SCAN+rVV10", "program": "dft", "energy_above_hull_meV_per_atom": 96, "magnetic_order": "none"}, "notes_on_the_results": {"notes": ["Spin–orbit coupling, which is left out, takes much of HSE06's gap, so the real masses may be far from these, and even several times lighter.", "Spin–orbit coupling may invert these bands, which would make these masses false.", "The remaining notes are on the crystal's structure and ground state.", "The crystal lies 96 meV per atom above another structure of this formula, one from the Materials Project in space group I4/mmm."]}, "run_times": {"this_property": ["r²SCAN+rVV10 single point with band energies, 6 runs (14 atoms, 60 k-points): from 13 s (bands at 48 k-points) to 34 s (bands at 320 k-points) on 16 vCPUs (AMD EPYC), summing to 2.5 min.", "BoltzTraP2, band interpolation and Boltzmann transport (14 atoms, 4 bands, 681 irreducible k-points): 28 s on 4 vCPUs (AMD EPYC).", "Together these used 42 vCPU-minutes."]}}